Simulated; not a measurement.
{"formula": "Ca8In2SiN4", "space_group": "Ibam", "property": "refractive index and optical absorption", "method": {"name": "r²SCAN by independent particles, moved to HSE06's gap, without excitons, local fields, phonons or spin–orbit coupling", "program": "dft", "known_error": "In our tests on 54 crystals with direct gaps over 1.2 eV, it missed the refractive index measured below the gap by 3% on average, while Abbe numbers were about a quarter too high, and absorption near the edge was often only half the measured."}, "notes": ["Coordinates of k are in the reciprocal axes of the conventional cell."], "caution": "The crystal's structure or ground state is in some doubt; see the notes after the results.", "values": {"refractive_index_at_long_wavelengths": 4.23, "electronic_permittivity": 17.9, "refractive_index_at_589_nm": 2.75, "refractive_index_at_589_nm_by_polarisation": {"along a": 2.61, "along b": 3.16, "along c": 2.46}, "birefringence_at_long_wavelengths": 0.104, "birefringence_at_589_nm": 0.7, "abbe_number": null, "onset_of_direct_absorption_at_1_per_μm_eV": 0.6, "onset_above_band_gap_eV": 0.17, "onset_of_direct_absorption_at_10_per_μm_eV": 0.79, "direct_absorption_at_589_nm_per_μm": 52, "efficiency_of_an_ideal_solar_cell_0.5_μm_thick_by_direct_absorption_percent": 10.7}, "structure": {"cell": {"a": 9.662, "b": 12.889, "c": 10.876}, "sites": [["Ca", "8f", 0.3051, 0, 0.25], ["Ca", "8g", 0, 0.2275, 0.25], ["Ca", "8j", 0.1073, 0.0759, 0], ["Ca", "8j", 0.2167, 0.8316, 0], ["In", "8j", 0.0493, 0.6143, 0], ["Si", "4a", 0, 0, 0.25], ["N", "16k", 0.1017, 0.0765, 0.3482]], "relaxed_in": "r²SCAN", "starting_structure": "a calculated one from the Open Quantum Materials Database"}, "ground_state": {"method": "r²SCAN", "program": "dft", "energy_above_hull_meV_per_atom": 0, "magnetic_order": "none"}, "notes_on_the_results": {"notes": ["Every transition is moved up by 0.14 eV, which makes the least direct gap 0.48 eV, as in HSE06. The band gap in HSE06 is 0.44 eV, and without phonons nothing is absorbed between the two.", "The transition across r²SCAN's least direct gap, at the zone-boundary point k = (0, 1, 0), is forbidden or nearly so: its Kane energy 2|p|²/m is under 0.01 eV. The first transition at that point whose mean Kane energy is 1 eV or more lies 0.11 eV higher.", "The polarisations' onsets lie close together: their spread, from where one reaches 1 per μm to where all do, is 0.05 eV.", "Up to 7 eV, the mean ε₂, smoothed by 0.1 eV, has peaks of 20 at 1.0 eV and 15 at 1.8 eV.", "Light of 589 nm lies above the direct gap, so the index there is the real part of a complex one, which we haven't tested and which can change fast with the wavelength. The mean index doesn't rise from 656 nm to 486, where it is 3.12 and 2.14, so it has no Abbe number.", "Sunlight (AM1.5G) offers 66.8 mA/cm² above the band gap of 0.44 eV, of which a film 500 nm thick on a mirror, with no reflection at its front, absorbs 62.7. With only the radiative loss of a perfect absorber with that gap, a film's efficiency would be 10.7%.", "The onsets share the error of HSE06's gap. In our tests on 27 semiconductors to which it gave under 1 eV, HSE06 missed the measured gap by 0.2 eV on average.", "The remaining notes are on the crystal's structure and ground state.", "In r²SCAN, a gap as narrow as this crystal's is often half the real one, or less."]}, "run_times": {"this_property": ["HSE06 single point with band energies, 2 runs (30 atoms, 3×3×3 k-mesh): 50 s (bands at 4 k-points) and 76 s (bands at 9 k-points) on 32 vCPUs (Intel Xeon).", "r²SCAN single point with independent-particle optics (30 atoms, 72 k-points, 36-point k-mesh for the optics, 336 bands, k·p interpolation between the k-points): 2.2 min on 16 vCPUs (Intel Xeon).", "r²SCAN single point with independent-particle optics (30 atoms, 72 k-points, 1 k-point for the optics, 117 empty bands): 59 s on 16 vCPUs (Intel Xeon).", "Together these used 2.0 vCPU-hours."]}}